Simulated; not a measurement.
{"series": "Loss of OH from Ga(OH)ₙF₃₋ₙ as a radical, in the gas", "what_changes": "the number of OH ligands, n", "about": "These values are gathered from the members' own records, and the series may have further members that aren't given here. A pair of members is compared in the methods that have both. The methods disagree on it if two put it in opposite orders, each by more than any stated margin, and it's otherwise too close to tell if one is within that margin. Signs are counted likewise. A percentage is null where the mean size is within the margin. Agreement between methods doesn't show that they're right.", "quantities": [{"quantity": "the reaction's enthalpy at 298 K, in kJ/mol", "methods_and_checks": ["Single points, in Gaussian bases, on PBE0-D3(BJ) structures, with shared vibrational and spin–orbit terms. CCSD(T) is in a triple-zeta basis, with MP2's correction to quadruple zeta. A member may never have been made. The check that follows covers only the members that are marked as within it. On 36 measured main-group bond enthalpies (nearly all to H, halogens or alkyls, and none of them to Ga or In), ωB97M-V is off by a mean of 10 kJ/mol (3.1%), and passes the marks that were set beforehand."], "members": [{"member": "GaF2(OH)", "ωB97M-V": 409.0, "PBE0-D3(BJ)": 399.1, "r²SCAN-D4": 398.4, "ωB97M(2)": 416.7, "CCSD(T)": 424.1}, {"member": "GaF(OH)2", "ωB97M-V": 415.0, "PBE0-D3(BJ)": 404.5, "r²SCAN-D4": 402.6, "ωB97M(2)": 423.2, "CCSD(T)": 428.9}, {"member": "Ga(OH)3", "ωB97M-V": 419.9, "PBE0-D3(BJ)": 408.4, "r²SCAN-D4": 405.2, "ωB97M(2)": 428.3, "CCSD(T)": 433.2}], "agreement": {"margin": 4.0, "all methods": {"on_each_member's_sign": {"agree": 3, "disagree": 0}, "on_each_pair's_order": {"agree": 2, "disagree": 0, "too_close_to_tell": 1}}, "PBE0-D3(BJ) against ωB97M-V": {"on_each_member's_sign": {"agree": 3, "disagree": 0}, "on_each_pair's_order": {"agree": 2, "disagree": 0, "too_close_to_tell": 1}, "mean_difference": -10.6, "mean_absolute_difference_as_percent_of_the_mean_size": 2.6, "mean_absolute_difference_in_changes_between_members_as_percent_of_their_mean_size": 14.7}, "r²SCAN-D4 against ωB97M-V": {"on_each_member's_sign": {"agree": 3, "disagree": 0}, "on_each_pair's_order": {"agree": 2, "disagree": 0, "too_close_to_tell": 1}, "mean_difference": -12.6, "mean_absolute_difference_as_percent_of_the_mean_size": 3.0, "mean_absolute_difference_in_changes_between_members_as_percent_of_their_mean_size": 37.6}, "ωB97M(2) against ωB97M-V": {"on_each_member's_sign": {"agree": 3, "disagree": 0}, "on_each_pair's_order": {"agree": 3, "disagree": 0}, "mean_difference": 8.1, "mean_absolute_difference_as_percent_of_the_mean_size": 2.0, "mean_absolute_difference_in_changes_between_members_as_percent_of_their_mean_size": 6.4}, "CCSD(T) against ωB97M-V": {"on_each_member's_sign": {"agree": 3, "disagree": 0}, "on_each_pair's_order": {"agree": 3, "disagree": 0}, "mean_difference": 14.1, "mean_absolute_difference_as_percent_of_the_mean_size": 3.4, "mean_absolute_difference_in_changes_between_members_as_percent_of_their_mean_size": 16.5}}}, {"quantity": "the length of the bond that breaks, in Å", "methods_and_checks": ["Relaxed in PBE0-D3(BJ), in the DFT code. On 33 measured gas-phase bond lengths, PBE0-D3(BJ) is off by a mean of 0.009 Å (0.5%), and passes the marks that were set beforehand."], "members": [{"member": "GaF2(OH)", "PBE0-D3(BJ)": 1.748}, {"member": "GaF(OH)2", "PBE0-D3(BJ)": 1.753}, {"member": "Ga(OH)3", "PBE0-D3(BJ)": 1.766}]}]}